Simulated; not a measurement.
{"formula": "ScCu4Si2", "space_group": "P4_2/mnm", "property": "Bader charges", "method": {"name": "r²SCAN, with Bader's analysis of the density", "program": "our DFT code", "known_error": "In our tests on over 100 crystals, our DFT code's and VASP's mean charges of an element differed by 0.01 e in the median, and by about 0.3 e at most, in perchlorates, where our DFT code's match a calculation with all the electrons."}, "notes": ["A Bader charge is not an oxidation state: in a salt it's usually smaller, and in an alloy it also counts how the atoms share the space.", "Our own script averages the atoms' charges, and gives any maximum of the density on a bond between two like atoms of a non-metal or metalloid to those atoms.", "Electrons between the atoms, as in an electride, count as an atom's unless the density has a maximum there."], "structure": {"cell": {"a": 7.062, "c": 3.798}, "sites": [["Sc", "2a", 0, 0, 0], ["Cu", "8i", 0.1555, 0.5925, 0], ["Si", "4f", 0.2838, 0.2838, 0]], "relaxed_in": "r²SCAN", "starting_structure": "a calculated one from the Alexandria database"}, "values": {"mean_charges_e": {"Sc": 1.59, "Cu": -0.18, "Si": -0.43}, "mean_basin_volumes_Å3": {"Sc": 11.1, "Cu": 12.6, "Si": 16.5}}, "ground_state": {"method": "r²SCAN", "program": "our DFT code", "energy_above_hull_meV_per_atom": 13, "magnetic_order": "none"}, "run_times": {"this_property": ["Our DFT code, r²SCAN single point with Bader charges (14 atoms, 450 k-points): 48 s on 4 vCPUs (AMD EPYC)."]}}